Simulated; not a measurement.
{"formula": "YbZn2(PO4)2", "space_group": "P-1", "property": "plasma frequency and Fermi velocity", "method": {"name": "r²SCAN", "program": "The DFT code and BoltzTraP2 26.3.1", "known_error": "In our tests on 28 metals, its plasma frequencies missed the measured ones by 13% in the median and were mostly too high, most of all in the magnets Fe and FeSn, at 1.7 and 2.6 times the measured."}, "notes": ["BoltzTraP2 interpolated the bands from 319 irreducible k-points. The sums over the Fermi surface are at 300 K, without spin–orbit coupling. The plasma frequency is Drude's, unscreened. All electrons are taken to have one mean free path λ, which isn't calculated. Correlations that make electrons heavier are left out.", "These are the figures of the magnetic order that is given, and can change much with that order.", "The remaining notes are on the crystal's structure and ground state.", "r²SCAN binds trivalent Yb too weakly, by about 0.6 eV for each Yb atom beyond its usual error, and divalent YbCl₂ by 0.4, in our tests against measurement.", "r²SCAN can give a metal moments that are too large, or that the real one lacks, and can choose the wrong order."], "caution": "Some of these results are doubtful; see the notes after them.", "values": {"plasma_frequency_eV": 1.18, "rms_fermi_velocity_1e5_m_per_s": 1.27, "resistivity_times_mean_free_path_1e-16_ohm_m2": 116, "lowest_plasma_frequency_eV": 1.02, "highest_plasma_frequency_eV": 1.29, "resistivity_times_mean_free_path_along_best_axis_1e-16_ohm_m2": 104, "resistivity_times_mean_free_path_along_worst_axis_1e-16_ohm_m2": 140, "spin_polarisation_of_current_percent": 30}, "structure": {"cell": {"a": 4.958, "b": 8.414, "c": 9.045, "alpha": 113.79, "beta": 102.36, "gamma": 94.32}, "sites": [["Yb", "2i", 0.222, 0.2323, 0.0542], ["Zn", "2i", 0.1581, 0.4159, 0.7087], ["Zn", "2i", 0.3866, 0.1134, 0.4162], ["P", "2i", 0.1128, 0.7806, 0.6965], ["P", "2i", 0.3162, 0.7083, 0.1793], ["O", "2i", -0.0106, 0.6143, 0.7088], ["O", "2i", 0.006, 0.3298, 0.8504], ["O", "2i", 0.048, 0.9399, 0.8348], ["O", "2i", 0.054, 0.2227, 0.4736], ["O", "2i", 0.3761, 0.7558, 0.0437], ["O", "2i", 0.4278, 0.7865, 0.7058], ["O", "2i", 0.4402, 0.8682, 0.3549], ["O", "2i", 0.4397, 0.5499, 0.1928]], "relaxed_in": "r²SCAN", "starting_structure": "a guess, made by putting other elements into another crystal's structure, and relaxing or resizing it with learned potentials"}, "ground_state": {"method": "r²SCAN", "program": "dft", "energy_above_hull_meV_per_atom": 33, "magnetic_order": "ferromagnetic", "kind_of_order_is_decided_in_this_method": false}, "notes_on_the_results": {"notes": ["The plasma frequency is 1.29 eV at 28° from [1−10], 1.23 at 3° from [110] and 1.02 at 5° from the normal to the ab plane, with a root mean square of 1.18.", "The resistivity times λ is 104 × 10⁻¹⁶ Ω m² at 22° from a, 110 at 8° from [110] and 140 at 8° from the normal to the ab plane, with a harmonic mean of 116.", "The mean plasma frequency is 0.95 eV for the majority spin and 0.70 eV for the minority spin, which add in squares. In these sums the two spins have 0.02 and 0.40 states per eV and atom, with root-mean-square velocities of 4.77 and 0.77 × 10⁵ m/s. With one relaxation time, the current's spin polarisation is 30%, in favour of the majority spin.", "r²SCAN puts ytterbium's filled 4f states too high, so the real crystal may be a semiconductor, with no Fermi surface.", "The remaining notes are on the crystal's structure and ground state.", "The magnetic order is undecided, since the lowest states are too close to rank with confidence.", "r²SCAN puts ytterbium's filled 4f states too high, which often closes a gap, and then makes its magnetic order unreliable. In that functional the crystal's electrons nearly fill whole bands, so the real one may well be a semiconductor.", "Spin–orbit coupling takes the ground state's density of states at the Fermi level from 0.31 to 0.58 per eV per atom. So large a change may come from a sharp peak, and is then unreliable.", "Spin–orbit coupling takes the ground state's largest spin moment from 0.17 to 0.11 μB.", "Its moment on Yb probably comes from its 4f states lying too high, since divalent Yb has none."]}, "run_times": {"this_property": ["r²SCAN single point with band energies, 3 runs (26 atoms, 324 k-points, spin-polarised): from 3.0 min (bands at 121 k-points) to 3.5 min (bands at 320 k-points) on 16 vCPUs (Intel Xeon), summing to 9.6 min.", "BoltzTraP2, band interpolation and Boltzmann transport, 2 runs (26 atoms, 30 bands): 8 s (121 irreducible k-points) and 9 s (319 irreducible k-points) on 4 vCPUs (AMD EPYC).", "Together these used 2.6 vCPU-hours."]}}